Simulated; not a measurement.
{"property": "adsorption energy", "adsorbate": "W(CO)6", "adsorbate_name": "hexacarbonyltungsten", "adsorbate_formula": "C6O6W", "surface": "W(110), with half a layer of O in threefold hollows (2×1)", "series": ["Adsorption of compounds of W on W(110), with half a layer of O in threefold hollows (2×1), changing the ligands", "Adsorption of W(CO)6 on metals with adsorbed O, changing the metal, with its usual cover of O"], "definition": "The energy of the slab with one adsorbate, less those of the relaxed clean slab and the free adsorbate, so that a negative one means binding. It has no zero-point, thermal or spin–orbit term.", "method": "Plane-wave PAW DFT, with a dipole correction and Gaussian smearing of 0.2 eV, extrapolated to none. r²SCAN+rVV10 relaxed the slabs at a cutoff of 570 eV with a Γ-centred 3×3 mesh. rev-vdW-DF2 and vdW-DF2 each relaxed the lowest structure and its references again, with no search of its own (so a looser form may be lower in it) and with the slab scaled to its own lattice, at 510 eV (570 for vdW-DF2). The free adsorbate is in a box, at Γ with 0.01 eV of smearing, relaxed from a conformer that the learned potential OrbMol chose. The DFT code's cutoffs are the middle of a smooth edge, and its single points have its search for lower electronic states. The slab's runs have no spin, and that with the adsorbate was tested for a magnetic state.", "slab": "The slab was cut from the bulk crystal, with 4 atomic layers. The lowest 2 are held at the bulk's places. Its cell has 64 W and 8 O, and one adsorbate on one side, which is 0.88 per nm².", "search": "The learned potential PET-MAD with D3 and another learned potential proposed poses from 240 starts and 64 further moves. DFT took a few steps in 14 trials, and went on to relax 8. The search was for the whole molecule, and didn't look for its reactions, whose products may lie much lower. DFT also started from the structure that was found for Mo(CO)6 on the same slab, with its metal replaced. Starts were put in contact, so a barrier may lie between the gas and a structure here.", "known_errors": "This sort of face wasn't checked against measurements. On others r²SCAN+rVV10 mostly bound small adsorbates too strongly, with mean errors of 23% for atoms, radicals and CO on bare metals, 31% for other molecules there and 41% on bare conducting compounds. Against the RPA on its own structures, on Cu, Ru, Mo and TiN, r²SCAN+rVV10 bound molecules more strongly by 0.42 eV on average (44%, in 38 cases), and atoms and radicals by 0.45 eV (12%, in 17). rev-vdW-DF2 did so by 21% and 13%. In 70 random cases, two searches that were at least as thorough as this one differed by over 0.05 eV in five (by up to 1.2 eV, or about 50%), and in a sixth only one of them found a minimum with the molecule whole. So a lower structure is missed in a few per cent or more. In 25 cases, 1.3 to 2 times the area moved the energy by 0.02 eV on average (1%), and 0.19 at most. On ten metallic faces two more held layers moved CO's and O's energies by 0.06 eV on average (2%), and by 0.13 at most.", "adsorption_energy_eV": {"r²SCAN+rVV10": -1.43, "rev-vdW-DF2": -1.02, "vdW-DF2": 1.23}, "agreement": "The functionals disagree on the sign, which is negative only in r²SCAN+rVV10 and rev-vdW-DF2. They span 2.66 eV, or 186% of r²SCAN+rVV10's value.", "in_r²SCAN+rVV10": {"geometry": {"about": "A bond here is a distance within 0.4 Å of the sum of two covalent radii, or 0.3 Å with H.", "binding": "2 of its C are each bonded to 3 W of the surface; 1 of its O is bonded to 1 W of the surface; 1 of its O is bonded to 2 W of the surface; its W is bonded to 1 O of the surface. Within the slab 2 W–O bonds opened and 2 W–O bonds formed.", "bonds_to_the_surface": {"adsorbate C (which had bonds to 1 O and 1 W) to surface W (which had 2 O among its neighbours)": {"ang": [2.1, 2.12, 2.17], "bond_index_ICOBI": [0.7, 0.63, 0.55]}, "adsorbate O (which had bonds to 1 C) to surface W (which had 1 O among its neighbours)": {"ang": [2.01, 2.08], "bond_index_ICOBI": [0.58, 0.42]}, "adsorbate C (which had bonds to 1 O and 1 W) to surface W (which had 1 O among its neighbours)": {"ang": [2.22, 2.23, 2.24], "bond_index_ICOBI": [0.33, 0.48, 0.34]}, "adsorbate W (which had bonds to 6 C) to surface O (which had bonds to 3 W)": {"ang": [2.2], "bond_index_ICOBI": [0.29]}, "adsorbate O (which had bonds to 1 C) to surface W (which had 2 O among its neighbours)": {"ang": [2.25], "bond_index_ICOBI": [0.32]}}, "height_of_its_lowest_C_over_the_outermost_O_ang": 0.24, "its_most_changed_bonds_free_and_adsorbed_ang": {"C–O": [[1.142, 1.411], [1.142, 1.357], [1.142, 1.138], [1.142, 1.144]], "W–C": [[2.048, 2.306], [2.048, 2.229], [2.048, 1.999], [2.048, 2.002]]}, "largest_move_in_the_slab_but_for_H_ang": {"O": 2.9}, "shortest_distance_to_its_periodic_images_ang": 6.12}, "parts_of_the_energy_eV": {"straining_the_slab": 1.22, "straining_the_adsorbate": 8.17, "between_its_periodic_images_without_the_slab": -0.01, "joining_the_two_in_those_shapes": -10.81}, "rVV10's_term_within_the_whole_eV": -1.05, "bader_charges_e": {"net_on_the_adsorbate's_atoms": -1.86, "at_its_closest_bonds_before_and_after": {"adsorbate C (which had bonds to 1 O and 1 W)": [0.9, -0.38], "surface W (which had 1 O among its neighbours)": [0.39, 0.54], "adsorbate W (which had bonds to 6 C)": [1.63, 1.88], "surface O (which had bonds to 3 W)": [-1.14, -1.22]}}, "dipole_of_the_free_adsorbate_debye": 0.0, "work_function_clean_and_covered_eV": [5.13, 5.03], "d_band_centre_of_the_clean_site_from_the_fermi_level_eV": {"W": -0.11}, "other_relaxed_structures": [{"binding": "1 of its C is bonded to 3 W of the surface; 1 of its O is bonded to 2 W of the surface; 1 of its O is bonded to 1 W of the surface.", "closest_bonds": ["adsorbate C (which had bonds to 1 O and 1 W) to surface W (which had 1 O among its neighbours), 2.16 Å", "adsorbate O (which had bonds to 1 C) to surface W (which had 1 O among its neighbours), 2.08 Å"], "energy_from_the_same_zero_eV": -1.08}, {"binding": "1 of its C is bonded to 3 W of the surface; 1 of its C is bonded to 2 W of the surface; its W is bonded to 1 W of the surface; 2 of its O are each bonded to 2 W of the surface.", "closest_bonds": ["adsorbate C (which had bonds to 1 O and 1 W) to surface W (which had 1 O among its neighbours), 2.03 Å", "adsorbate C (which had bonds to 1 O and 1 W) to surface W (which had 1 O among its neighbours), 2.10 Å"], "energy_from_the_same_zero_eV": -1.03}, {"binding": "No atom of it is within bonding distance of the surface, and it has no ordinary hydrogen bond.", "energy_from_the_same_zero_eV": -0.66}, {"binding": "It is split into C5O5W (bonded to the surface's W) and CO (bonded to the surface's W). Within the adsorbate 1 W–C bond opened.", "energy_from_the_same_zero_eV": -1.39}], "structure": {"about": "In Å, from the slab's nearest atom, with z along the outward normal.", "cell_ang": [[10.951, 0.0, 0.0], [-3.65, 10.325, 0.0], [0.0, 0.0, 29.0]], "adsorbate": ["W 3.02 1.80 2.84", "C 2.47 0.06 3.80", "O 2.12 -0.86 4.37", "C 1.43 2.35 3.92", "O 0.50 2.64 4.51", "C 1.47 0.86 1.43", "O 0.39 0.22 1.96", "C 3.61 3.45 3.83", "O 3.91 4.40 4.37", "C 4.64 1.28 3.95", "O 5.57 0.96 4.54", "C 3.03 3.53 1.43", "O 2.54 4.82 1.70"], "nearest_atoms_of_the_slab": ["W 0.00 0.00 0.00", "W 3.69 5.13 0.00", "W 1.79 2.44 0.09", "W 2.84 -0.10 0.06", "O 4.31 0.88 1.32", "W 4.53 2.62 0.05", "W 1.03 5.11 0.06", "O 0.32 3.45 1.16", "O 2.36 -1.80 1.18", "O 5.15 6.01 1.18", "O 6.10 3.43 1.20", "O -0.42 6.02 1.18", "W -0.95 2.56 -0.06", "W 2.75 7.79 -0.05", "W 0.93 -2.58 -0.06", "W -2.63 -0.11 -0.01", "O 6.97 0.81 1.17", "W 2.81 3.81 -2.22", "W 0.98 1.20 -2.23"]}}, "as_the_other_functionals_relaxed_it": {"rev-vdW-DF2": {"lattice_longer_by_percent": 0.3, "bond_from_its_C_to_W_ang": 2.11}, "vdW-DF2": {"lattice_longer_by_percent": 2.7, "bond_from_its_C_to_W_ang": 2.12}}, "orbital_levels_from_the_vacuum_eV": {"about": "An empty level within 1.2 eV of the vacuum is left out.", "r²SCAN+rVV10": {"free_adsorbate": {"highest_filled": -6.6, "lowest_empty": -2.74}}}, "runs_below": "They are those on the slab with its adsorbate, and any that ran out of memory. The references' had like inputs, and are left out with their warnings. The first steps were stopped after six on purpose, which the DFT code can call a failure.", "run_times": ["relaxations with a learned potential, and not DFT (85 atoms): 35 s on one shared H100.", "search for poses with the learned potential PET-MAD-S 1.6.0 and D3 (85 atoms): 880 s on 16 vCPUs (Intel Xeon).", "r²SCAN+rVV10 first steps from several poses in the DFT code, 4 runs (85 atoms): 1,832 to 4,349 s each on 8 vCPUs (Intel Xeon).", "r²SCAN+rVV10 relaxation, 7 runs (85 atoms): 776 to 1,870 s each on 8 vCPUs (AMD EPYC, Intel Xeon).", "r²SCAN+rVV10 single point, 5 runs (85 atoms): 199 to 1,084 s each on 16 vCPUs (AMD EPYC).", "run in the DFT code that needed more memory, 2 runs: 317 to 581 s each on 8 vCPUs (AMD EPYC, Intel Xeon).", "rev-vdW-DF2 relaxation (85 atoms): 561 s on 8 vCPUs (AMD EPYC).", "rev-vdW-DF2 single point (85 atoms): 212 s on 16 vCPUs (Intel Xeon).", "vdW-DF2 relaxation (85 atoms): 1,255 s on 16 vCPUs (Intel Xeon).", "vdW-DF2 single point (85 atoms): 148 s on 16 vCPUs (Intel Xeon)."]}